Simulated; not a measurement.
{"formula": "La3YSb2", "space_group": "Immm", "property": "electric field gradients and quadrupole couplings", "method": {"name": "r²SCAN+rVV10", "program": "dft", "known_error": "In our tests on 74 crystals, none a known magnet or with a U, 83 quadrupole couplings lay typically 10% from the measured ones, but small ones can be far off, and in four salts with nearly degenerate d orbitals Fe's Mössbauer splittings were mostly 1.6 to 3 times too large."}, "notes": ["The gradients are for atoms at rest. Vzz is the tensor's principal value of largest size. A coupling is the size of eQVzz/h, for the isotope's tabulated quadrupole moment Q (Stone, IAEA, INDC(NDS)-0833, 2021). A site's number counts its element's sites in the structure's order.", "Spin–orbit coupling is left out, which can move the gradients at and beside Sb. In our tests it moved some heavy elements' by next to nothing, and Bi's in Bi₂Se₃ by over half.", "The gradients are those of the magnetic state, whose order, uneven filling of the orbitals or slight distortion can give a site a gradient or an asymmetry that the structure's symmetry forbids. Where it makes a site's atoms differ, the largest is given. An NQR line leaves out the hyperfine field of that order, which would split it."], "caution": "Some of these results are doubtful; see the notes after them.", "values": {"sites": {"La1": {"Vzz_1e21_V_per_m2": -13.7, "asymmetry": 0.6, "isotope": "139La", "quadrupole_coupling_size_MHz": 68.0, "highest_NQR_line_MHz": 14.0}, "La2": {"Vzz_1e21_V_per_m2": -2.27, "asymmetry": 0.01, "isotope": "139La", "quadrupole_coupling_size_MHz": 11.3, "highest_NQR_line_MHz": 2.42}, "Y": {"Vzz_1e21_V_per_m2": -7.18, "asymmetry": 0.74}, "Sb": {"Vzz_1e21_V_per_m2": -2.32, "asymmetry": 0.02, "Vzz_axis": "along b", "isotope": "121Sb", "quadrupole_coupling_size_MHz": 30.4, "highest_NQR_line_MHz": 9.12}}}, "structure": {"cell": {"a": 4.528, "b": 4.723, "c": 17.898}, "sites": [["La", "2a", 0, 0, 0], ["La", "4j", 0.5, 0, 0.1797], ["Y", "2c", 0.5, 0.5, 0], ["Sb", "4j", 0.5, 0, 0.367]], "relaxed_in": "r²SCAN+rVV10", "starting_structure": "a calculated one from the Alexandria database"}, "ground_state": {"method": "r²SCAN+rVV10", "program": "dft", "energy_above_hull_meV_per_atom": 29, "magnetic_order": "ferromagnetic"}, "notes_on_the_results": {"notes": ["By Löwdin's projections, Sb's p orbital along the axis of Vzz holds 1.27 electrons, and the two across it 1.27 each on average. These counts move charge from anions to cations, so they compare only between sites with like neighbours, and to about 0.03 electron. In our tests an imbalance of under 0.2 electron followed the gradient poorly.", "At La1, La2 and Y, a coarser mesh of k-points may change the gradient by up to a quarter, or by 0.04 × 10²¹ V/m² where it is small.", "The remaining notes are on the crystal's structure and ground state.", "DFT often gives a metal weak moments that the real one lacks, so this one's may not be real."]}, "run_times": {"this_property": ["r²SCAN+rVV10 single point with electric field gradients, 2 runs (6 atoms, spin-polarised): 52 s (1,125 k-points) and 1.7 min (2,352 k-points) on 16 vCPUs (AMD EPYC).", "r²SCAN+rVV10 single point (6 atoms, 512 k-points, spin-polarised): 58 s on 16 vCPUs (AMD EPYC).", "Together these used 57 vCPU-minutes."]}}